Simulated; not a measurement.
{"formula": "Sc2RuSi2", "space_group": "P4/mbm", "property": "band gap", "method": {"name": "HSE06, without phonons or spin–orbit coupling", "program": "dft", "known_error": "In our tests HSE06 closed several narrow gaps, of up to 0.3 eV, and an optical one of 0.75 eV. A zero can also be false where the real crystal has a lower symmetry."}, "caution": "The crystal's structure or ground state is in some doubt; see the notes after the results.", "values": {"band_gap_eV": 0.0}, "structure": {"cell": {"a": 6.411, "c": 4.012}, "sites": [["Sc", "4g", 0.1734, 0.6734, 0], ["Ru", "2b", 0, 0, 0.5], ["Si", "4h", 0.3676, 0.8676, 0.5]], "relaxed_in": "r²SCAN", "starting_structure": "a calculated one from the Alexandria database"}, "ground_state": {"method": "r²SCAN", "program": "dft", "energy_above_hull_meV_per_atom": 31, "band_gap_eV": 0.0, "magnetic_order": "none"}, "notes_on_the_results": {"notes": ["The remaining notes are on the crystal's structure and ground state.", "Another structure of this formula, one from the Materials Project in space group C2/m, lies 29 meV per atom below the crystal."]}, "run_times": {"this_property": ["HSE06 single point with band energies (10 atoms, 108 k-points, bands at 9 k-points): 21 s on 16 vCPUs (AMD EPYC)."]}}